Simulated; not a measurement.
{"formula": "(H3O)Al(H5O2)F5·2H2O", "space_group": "Pc", "property": "second-order optical susceptibility", "method": {"name": "r²SCAN perturbation theory to third order, for the electrons at low frequency with the ions held, on the structure from r²SCAN+rVV10", "program": "The DFT code, with our own scripts for the figures over directions", "known_error": "In our tests on 17 crystals with gaps over 1.5 eV in r²SCAN, a main entry was typically 15% from the one measured with infrared light and at worst 3 times it, in NaNO₂, and small entries were far rougher."}, "notes": ["The response has local fields but no excitons, and keeps r²SCAN's own gap, which is about 7.1 eV on its k-mesh, though a mesh can miss the band edges.", "d is half of χ⁽²⁾, in Voigt's notation with x along a, y along b and z normal to both. Symmetry, and Kleinman's at low frequency, gives the entries that aren't listed, and all change sign in the inverted crystal.", "A powder's d is Kurtz and Perry's root mean square over orientations, which ignores phase matching. The largest d is a size, without its sign.", "Miller's ratio is the powder's d over the cube of the mean linear susceptibility.", "The groups that contain hydrogen are held in one orientation here. In a real crystal such groups often turn or are disordered, which can average their share of the effect away.", "A direction in square brackets is a lattice vector's.", "The remaining notes are on the crystal's structure and ground state.", "The gap in r²SCAN+rVV10 is typically 20 to 30% too narrow, by our tests."], "values": {"powder_d_pm_per_V": 0.06, "largest_d_with_pump_and_harmonic_polarised_alike_pm_per_V": 0.14, "light_polarised_for_that_d": "along [102]", "d_pm_per_V": {"d33": -0.14, "d11": -0.02, "d32": -0.02, "d12": -0.01, "d13": 0.0, "d31": 0.0}, "refractive_indices_for_light_polarised": {"along b": 1.4, "at θ = 78° from z and φ = 0° from x": 1.42, "at θ = 12° from z and φ = 180° from x": 1.442}, "miller_ratio_pm_per_V": 0.06}, "structure": {"cell": {"a": 7.798, "b": 3.635, "c": 13.51, "beta": 108.46}, "sites": [["Al", "2a", -0.0009, 0.017, 0.0008], ["O", "2a", 0.1544, 0.3878, 0.7855], ["O", "2a", 0.4704, 0.3087, 0.1751], ["O", "2a", 0.5001, 0.3542, 0.4966], ["O", "2a", 0.5375, 0.3173, 0.8339], ["O", "2a", 0.8506, 0.3864, 0.216], ["H", "2a", 0.1671, 0.2188, 0.7307], ["H", "2a", 0.1678, 0.2412, 0.8497], ["H", "2a", 0.3463, 0.2109, 0.1543], ["H", "2a", 0.3911, 0.2003, 0.4792], ["H", "2a", 0.4849, 0.4365, 0.1142], ["H", "2a", 0.5065, 0.4831, 0.7632], ["H", "2a", 0.5217, 0.4548, 0.8956], ["H", "2a", 0.606, 0.1915, 0.519], ["H", "2a", 0.6623, 0.2133, 0.8515], ["H", "2a", 0.8336, 0.2431, 0.1509], ["H", "2a", 0.8326, 0.2178, 0.2692], ["H", "2a", 1.003, 0.4964, 0.251], ["F", "2a", 0.1501, 0.0231, 0.1316], ["F", "2a", 0.1887, 0.0199, 0.952], ["F", "2a", 0.8067, 0.0243, 0.0477], ["F", "2a", 0.8437, 0.0244, 0.8693], ["F", "2a", 0.9975, 0.4809, 0.4997]], "relaxed_in": "r²SCAN+rVV10", "starting_structure": "a calculated one from the Materials Project"}, "ground_state": {"method": "r²SCAN+rVV10", "program": "dft", "energy_above_hull_meV_per_atom": 0, "magnetic_order": "none"}, "run_times": {"this_property": ["r²SCAN DFPT Raman tensors and χ⁽²⁾ with their ground state (46 atoms, 20 k-points, 36-point k-mesh for the density and further k-points of its own for the field's response): 92 s on 16 vCPUs (Intel Xeon)."]}}